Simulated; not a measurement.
{"formula": "C18H18N2", "space_group": "P-1", "property": "effective masses", "method": {"name": "r²SCAN+rVV10 without spin–orbit coupling or phonons, as the bare bands' conductivity masses, averaged over each edge's carriers at 300 K", "program": "The DFT code and BoltzTraP2 26.3.1", "known_error": "We have no test on crystals of molecules or on bands as narrow as its electrons', whose masses depend strongly on the functional, and whose real carriers often hop as small polarons."}, "notes": ["A carrier's mass is the harmonic mean over directions.", "The distance to the next band is the least at one k-point, among the states within 0.1 eV of the edge.", "A density-of-states mass gives the effective density of states at 300 K, and can lie under the conductivity mass where a band isn't parabolic.", "Coordinates of k are in the reciprocal axes of the conventional cell.", "The remaining notes are on the crystal's structure and ground state.", "In a crystal of molecules, the gap in r²SCAN+rVV10 was typically 35 to 45% narrower than by G₀W₀ in our tests."], "caution": "Some of these results are doubtful; see the notes after them.", "values": {"electron_mass_mₑ": 13, "electron_masses_by_direction_mₑ": {"at 2° from [1−1−1]": 7.4, "at 22° from b": 15, "at 28° from the normal to the bc plane": 46}, "electron_density_of_states_mass_mₑ": 11, "effective_density_of_conduction_states_at_300_K_per_cm3": 9.6e+20, "conduction_bottom_at": "Γ", "distance_to_the_next_conduction_band_eV": 0.21, "hole_mass_mₑ": 1.4, "hole_masses_by_direction_mₑ": {"at 9° from [011]": 0.63, "at 8° from the normal to the bc plane": 2.4, "at 17° from [01−1]": 4.7}, "hole_density_of_states_mass_mₑ": 1.8, "effective_density_of_valence_states_at_300_K_per_cm3": 6.3e+19, "valence_top_at": "zone-boundary point k = (0, 0, 0.5)", "distance_to_the_next_valence_band_eV": 0.11}, "structure": {"cell": {"a": 6.051, "b": 6.231, "c": 9.466, "alpha": 101.47, "beta": 100.55, "gamma": 92.02}, "sites": [["C", "2i", 0.0445, 0.3437, 0.3839], ["C", "2i", 0.0924, 0.1832, 0.2664], ["C", "2i", 0.1255, 0.7059, 0.5411], ["C", "2i", 0.1383, 0.0468, 0.168], ["C", "2i", 0.1708, 0.5488, 0.4248], ["C", "2i", 0.2588, 0.9235, 0.5861], ["C", "2i", 0.2865, 0.469, 0.9289], ["C", "2i", 0.354, 0.5985, 0.3462], ["C", "2i", 0.4131, 0.2932, 0.9532], ["H", "2i", 0.1123, 0.4425, 0.8704], ["H", "2i", 0.1817, 0.9278, 0.0806], ["H", "2i", 0.173, 0.0455, 0.6513], ["H", "2i", 0.2877, 0.9847, 0.4903], ["H", "2i", 0.3122, 0.7321, 0.2887], ["H", "2i", 0.3411, 0.1249, 0.9142], ["H", "2i", 0.3822, 0.4553, 0.2665], ["H", "2i", 0.4248, 0.9098, 0.652], ["H", "2i", 0.5128, 0.653, 0.4234], ["N", "2i", 0.3728, 0.6764, 0.9756]], "relaxed_in": "r²SCAN+rVV10", "starting_structure": "a measured one from the Crystallography Open Database"}, "ground_state": {"method": "r²SCAN+rVV10", "program": "dft", "energy_above_hull_meV_per_atom": 254, "magnetic_order": "none"}, "notes_on_the_results": {"notes": ["HSE06 puts the conduction bottom near k = (0.07, 0.06, 0.13), so the electrons' masses may differ from these.", "The remaining notes are on the crystal's structure and ground state.", "Its volume ends 8% smaller than in the measured structure from which it began. The calculation leaves out thermal and zero-point expansion."]}, "run_times": {"this_property": ["r²SCAN+rVV10 single point with band energies, 6 runs (38 atoms, 36 k-points): from 9 s (bands at 99 k-points) to 44 s (bands at 320 k-points) on 16 vCPUs, summing to 1.8 min.", "BoltzTraP2, band interpolation and Boltzmann transport (38 atoms, 4 bands, 628 irreducible k-points): 9 s on 4 vCPUs (AMD EPYC).", "Together these used 29 vCPU-minutes."]}}